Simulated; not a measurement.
{"formula": "Na3Sm2YS6", "space_group": "C2/m", "property": "effective masses", "method": {"name": "r²SCAN without spin–orbit coupling or phonons, as the bare bands' conductivity masses, averaged over each edge's carriers at 300 K", "program": "Our DFT code and BoltzTraP2 26.3.1", "known_error": "We have no test with 4f electrons in the core, and in our tests against HSE06 with spin–orbit coupling, r²SCAN's mean masses were 8% off for the electrons of 12 semiconductors and 13% off for the holes of nine, which were mostly too light."}, "notes": ["A carrier's mass is the harmonic mean over directions.", "The distance to the next band is the least at one k-point, among the states within 0.1 eV of the edge.", "Real 4f levels, which are left out, can lie within the gap, and then take the place of a band edge.", "Coordinates of k are in the reciprocal axes of the conventional cell.", "The remaining notes are on the crystal's structure and ground state.", "Sm is calculated as trivalent, with its 4f electrons held in the core, so their moment and levels are left out. Its PAW file is pslibrary's, regenerated with an added f projector that was set by agreement with VASP.", "Sm's empty 4f level may really lie below the conduction band, and narrow the gap.", "The gap in r²SCAN is usually too narrow, unless a real 4f level lies inside it."], "structure": {"cell": {"a": 6.987, "b": 12.104, "c": 7.028, "beta": 109.36}, "sites": [["Na", "2a", 0, 0, 0], ["Na", "4g", 0, 0.3333, 0], ["Sm", "4h", 0, 0.1666, 0.5], ["Y", "2d", 0, 0.5, 0.5], ["S", "4i", 0.2488, 0, 0.7308], ["S", "8j", 0.2413, 0.3358, 0.7315]], "relaxed_in": "r²SCAN", "starting_structure": "a calculated one from the Alexandria database"}, "values": {"electron_mass_mₑ": 0.56, "electron_masses_by_direction_mₑ": {"along a": 0.5, "along b": 0.5, "normal to the ab plane": 0.71}, "electron_density_of_states_mass_mₑ": 1.4, "effective_density_of_conduction_states_at_300_K_per_cm3": 4.1e+19, "conduction_bottom_at": "zone-boundary point k = (0.5, 0.5, −0.5)", "distance_to_the_next_conduction_band_eV": 0.39, "hole_mass_mₑ": 1.3, "hole_masses_by_direction_mₑ": {"at 9° from the normal to the ab plane": 1.3, "across that direction": 1.3}, "hole_density_of_states_mass_mₑ": 3.0, "effective_density_of_valence_states_at_300_K_per_cm3": 1.3e+20, "valence_top_at": "Γ", "distance_to_the_next_valence_band_eV": 0.0}, "ground_state": {"method": "r²SCAN", "program": "our DFT code", "energy_above_hull_meV_per_atom": 1, "magnetic_order_without_4f_moments": "none"}, "notes_on_the_results": {"notes": ["Two bands meet at the valence top, to within 5 meV."]}, "run_times": {"this_property": ["Our DFT code, r²SCAN single point with band energies, 6 runs (12 atoms, 36 k-points): from 6 s (bands at 64 k-points) to 31 s (bands at 320 k-points) on 16 vCPUs (Intel Xeon), summing to 2.0 min.", "BoltzTraP2, band interpolation and Boltzmann transport (12 atoms, 6 bands, 700 irreducible k-points): 28 s on 4 vCPUs (AMD EPYC).", "Together these used 33 vCPU-minutes."]}}